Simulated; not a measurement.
{"title": "HI turning OH into H₂O, on GaN(0001), with OH on three in four of the top Ga atoms and H₂O on the rest", "sort": "an anion's removal by an acid", "process": "chemical etching, by neutral molecules or atoms in a vacuum, with no ions, light or solvent", "equation": "*Ga + *OH + HI(g) → *Ga–I + H₂O(g)", "notation": "A star marks an atom that is bound to the rest of the solid, a dot a dangling bond, and (g) one molecule or atom in the gas.", "surface": "GaN(0001), with OH on three in four of the top Ga atoms and H₂O on the rest.", "molecules": ["HI, hydrogen iodide"], "series": [{"series": "A molecule parts over two of the surface's atoms (the proton's relay: none; the surface: GaN(0001), with OH on three in four of the top Ga atoms and H₂O on the rest; the atoms to which its halves are drawn: Ga and OH)", "what_changes": "the etchant", "here": "HI"}, {"series": "A molecule parts over two of the surface's atoms (the etchant: HI; the proton's relay: none; the atoms to which its halves are drawn: a cation and OH)", "what_changes": "the surface and its site", "here": "GaN(0001), with OH on three in four of the top Ga atoms and H₂O on the rest; Ga and OH"}], "method": {"slab": "The slab was cut from the bulk crystal, with 4 bilayers, and H on three in four of the back's N atoms, which fills its bands. The lowest 2 bilayers and those H are held. The top's arrangement is the lowest in DFT of several that annealing with the learned potential PET-MAD-S proposed. For this record DFT relaxed all but the 57 held atoms of the slab's 132 (Ga₄₈N₄₈H₂₄O₁₂), in a periodic cell of 11.01 by 11.01 Å at 120° (1.05 nm²) that is 27.5 Å high.", "dft": "Plane-wave PAW DFT, with a cutoff of 540 eV (around which the plane waves fade out), a 2×2 mesh of k-points shifted from Γ by 0.5 and 0.5 of a step, Gaussian smearing of 0.01 eV and a dipole correction. Each gas is one molecule in a box, at the same cutoff. Structures were converged on r²SCAN+rVV10's own forces, to 0.03 eV/Å unless a doubt says otherwise, by our optimiser, in which a learned potential only chooses the next point. Each energy is then a single point with a search for lower electronic states, magnetic ones included. The values in HSE06-D3(BJ), rev-vdW-DF2, RPBE and ωB97M-V are such single points on r²SCAN+rVV10's structures, and not those methods' own minima or saddles. RPBE has no dispersion term, so can put a state that dispersion binds, as it does a large adsorbed molecule, far too high.", "search": "Paths were searched with the potential PET-MAD (PET-MAD-S 1.6, learned from r²SCAN without spin), with D3(BJ) added. From 6 choices of reacting atoms it relaxed 178 poses with the bonds half made, tried to climb from 28 of them to saddles, and drove the bonds from 16 other starts, and found 9 paths, repeats included. The choices were of these sorts: over two bonded atoms; over two atoms that aren't bonded. 4 of the lowest paths were then tried in DFT. The record gives one that runs downhill from the gas if there is one, and otherwise the lowest, preferring those without side reactions. A lower path, or another reaction altogether, may exist. Any barrier between the gas and the path's start wasn't searched for in DFT. Beside those counts, a second search from 35 new starts, with another learned potential, offered DFT two further paths. The lowest product was also sought by a second search, from new starts.", "zero_point_terms": "They are harmonic, from the vibrations of 13 atoms at and around the reacting bonds, with all the others held.", "warnings": "The optimiser's points go through the program's interface for dynamics, which can warn of a trajectory's energy whenever the search jumps to an unrelated structure. A real change of electronic state at a given structure shows against its single point, and is then listed as a doubt."}, "known_errors": ["This sort of step hasn't been checked against measurements. Where 17 saddles from the same search were set against experiments, mostly for small molecules on silicon and metals, r²SCAN+rVV10's energy from the gas was off by 0.38 eV on average (70% of their mean size), and too low in 16.", "In a random 44 steps with a whole barrier, a harder search from another seed moved that by a mean 0.04 eV (3%), and lowered no highest saddle by over 0.05 eV, but in two it found only a barrier 0.3 or 0.5 eV (5 or 48%) higher. Of eight with a partial or stray path, it lowered one by 1.05 eV (75% of those barriers' mean). Of 11 with no barrier, it gave a saddle in one. ", "Energies are electronic ones, extrapolated to no smearing, with no zero-point, thermal or entropy terms and no spin–orbit coupling. They hold for this slab and coverage, and the slab's size wasn't varied for this case."], "doubts": ["The slab is undoped, so the field of the crystal's spontaneous polarisation isn't screened by carriers.", "Some of these results are doubtful; see the notes after them."], "reacting_bonds": {"mechanism_searched": "The molecule's I goes to Ga. Its H goes to OH, which leaves as H₂O.", "site_and_mechanism": "over two atoms that aren't bonded", "bonds_to_form": ["Ga85–I133", "O127–H134"], "bonds_to_break": ["I133–H134"], "bonds_free_to_break_or_stay": ["O127–Ga94"]}, "outcome": "No saddle was found, and the barrier is unknown. A rough scan of the bonds' lengths rose 0.39 eV above both the path's start and the products apart.", "values": [{"quantity": "barrier", "definition": "No saddle was found, in r²SCAN+rVV10. The other methods didn't test that.", "eV": null}, {"quantity": "reaction energy", "definition": "The energy of the products apart less that of the reactants apart. It's negative where the step releases energy. The surface after was relaxed from this path's end, and may not be in its lowest form.", "eV": {"r²SCAN+rVV10": -0.62, "HSE06-D3(BJ)": -0.88, "rev-vdW-DF2": -0.57, "RPBE": -0.28, "ωB97M-V": -0.67}, "agreement": "The slab's 4 methods with dispersion agree on the sign, and span 0.31 eV, or 50% of r²SCAN+rVV10's value. RPBE, without dispersion, has the same sign as r²SCAN+rVV10.", "zero_point_term_to_add_eV": {"r²SCAN+rVV10": 0.08}}], "states": {"about": "All of these are r²SCAN+rVV10's, unless a key names another method. An atom's number is its place in the cell, and a bonded neighbour is any atom within about 1.3 times the sum of the covalent radii, which at a saddle can be a mere contact. Energies count from the surface before the step, with any arriving gas far away. Stiff vibrations are the harmonic ones above 1300 cm⁻¹, of the atoms around the reacting bonds alone. A slab's gap and edges are those of the whole thin slab at its k-points, surface states and underside included, so they aren't the material's own. Those points omit Γ, so they can overstate even the slab's gap, and serve only to compare states. Where a molecule has no bound empty level, its LUMO is a state of its box. The dipole is the whole cell's, and is positive where its positive end is on top.", "in_order": [{"state": "the surface before the step", "is": "a minimum", "lengths_Å": {"O127–Ga94": 1.84}, "stiff_vibrations_per_cm": [3795, 3813], "bonded_neighbours_Å": {"Ga85": "O106 1.84, N84 1.94, N73 1.95, N76 1.96", "Ga94": "O127 1.84, N84 1.94, N81 1.95, N82 1.95", "O127": "H128 0.96, Ga94 1.84"}, "bader_charges_e": {"Ga85": 1.74, "Ga94": 1.74, "O127": -1.26}, "gap_eV": {"r²SCAN+rVV10": 3.03, "HSE06-D3(BJ)": 3.76}, "band_edges_from_the_vacuum_eV": {"r²SCAN+rVV10": {"highest_filled": -6.6, "lowest_empty": -3.56}, "HSE06-D3(BJ)": {"highest_filled": -7.2, "lowest_empty": -3.44}}, "dipole_e_Å": -1.27}, {"state": "the arriving gas", "is": "a molecule of HI", "lengths_Å": {"I133–H134": 1.61}, "stiff_vibrations_per_cm": [2322], "bonded_neighbours_Å": {"I133": "H134 1.61", "H134": "I133 1.61"}, "bader_charges_e": {"I133": 0.06, "H134": -0.06}, "homo_lumo_gap_eV": {"r²SCAN+rVV10": 5.62, "HSE06-D3(BJ)": 6.19}}, {"state": "the path's start", "is": "a minimum", "energy_eV": -0.97, "lengths_Å": {"Ga85–I133": 4.5, "O127–H134": 1.02, "I133–H134": 2.19, "O127–Ga94": 1.91}, "stiff_vibrations_per_cm": [1579, 2723, 2840, 3398], "bonded_neighbours_Å": {"Ga85": "O106 1.82, N73 1.95, N76 1.96, N84 1.96", "Ga94": "O127 1.91, N81 1.92, N82 1.93, N84 1.93", "O127": "H128 1.01, H134 1.02, Ga94 1.91", "I133": "none", "H134": "O127 1.02"}, "bader_charges_e": {"Ga85": 1.74, "Ga94": 1.75, "O127": -1.3, "I133": -0.66, "H134": 0.59, "sum over the atoms from the gas": -0.07}, "gap_eV": {"r²SCAN+rVV10": 1.91, "HSE06-D3(BJ)": 2.4}, "dipole_e_Å": -1.92}, {"state": "the path's end", "is": "no minimum, but the point to which the atoms were dragged", "energy_eV": -0.24, "lengths_Å": {"Ga85–I133": 3.16, "O127–H134": 0.97, "I133–H134": 2.71, "O127–Ga94": 1.95}, "other_bonds_since_the_reactants": "Ga86–O106 and Ga89–O106 formed"}, {"state": "the surface after the step", "is": "a minimum", "lengths_Å": {"Ga85–I133": 4.12}, "stiff_vibrations_per_cm": [3777], "bonded_neighbours_Å": {"Ga85": "O106 1.84, N73 1.95, N84 1.95, N76 1.95", "Ga94": "N84 1.94, N82 1.94, N81 1.95, I133 2.59", "I133": "Ga94 2.59"}, "bader_charges_e": {"Ga85": 1.74, "Ga94": 1.53, "I133": -0.46}, "gap_eV": {"r²SCAN+rVV10": 2.94, "HSE06-D3(BJ)": 3.6}, "band_edges_from_the_vacuum_eV": {"r²SCAN+rVV10": {"highest_filled": -6.64, "lowest_empty": -3.7}, "HSE06-D3(BJ)": {"highest_filled": -7.18, "lowest_empty": -3.58}}, "dipole_e_Å": -1.35, "other_bonds_since_the_reactants": "Ga94–I133 formed"}, {"state": "the leaving gas", "is": "a molecule of H₂O", "lengths_Å": {"O127–H134": 0.96}, "stiff_vibrations_per_cm": [1643, 3809, 3912], "bonded_neighbours_Å": {"O127": "H128 0.96, H134 0.96", "H134": "O127 0.96"}, "bader_charges_e": {"O127": -1.13, "H134": 0.57}, "homo_lumo_gap_eV": {"r²SCAN+rVV10": 7.22, "HSE06-D3(BJ)": 7.97}}]}, "structures": {"about": "Positions in Å of the reacting groups and the atoms that hold them, with the vacuum along +z. The minima and saddles are r²SCAN+rVV10's. The slab is periodic in its plane, so two bonded atoms may be printed a cell apart.", "the path's start": "N73 -1.85 6.36 14.75; N76 0.93 4.75 14.72; N81 -4.59 1.54 14.72; N82 -4.59 4.75 14.71; N84 -1.86 3.21 14.81; Ga85 -0.89 4.81 15.43; Ga94 -3.72 3.15 15.32; O106 -0.49 5.28 17.14; O127 -4.23 3.00 17.15; H128 -5.04 2.43 17.37; I133 -2.36 3.93 19.59; H134 -3.69 3.26 17.97", "the surface after the step": "N73 -1.84 6.36 14.75; N76 0.92 4.75 14.73; N81 -4.60 1.56 14.80; N82 -4.58 4.74 14.74; N84 -1.84 3.20 14.76; Ga85 -0.91 4.79 15.41; Ga94 -3.67 3.16 15.41; O106 -0.66 5.13 17.20; I133 -3.66 3.13 18.00"}, "notes_on_the_results": {"doubts": ["The path's start is a minimum at -0.97 eV in r²SCAN+rVV10, in which I133–H134 parted already. No saddle was located for that, and the path covers only the way on from there.", "Another proposed path, which might be lower, came to nothing in DFT. It reacted in another way first."]}, "run_times": ["search for the step's paths with the learned potential PET-MAD and D3(BJ) (134 atoms): 5,455 s on 16 vCPUs (AMD EPYC).", "starts for a second search with the learned potential PET-MAD and D3(BJ) (134 atoms): 391 s on 8 vCPUs (AMD EPYC).", "searches for saddles and their ends with a learned potential, and not DFT (134 atoms): 76 s on one shared H100.", "single points on a second search's paths with the learned potential PET-MAD and D3(BJ) (134 atoms): 485 s on 4 vCPUs (AMD EPYC).", "r²SCAN+rVV10 relaxation, with the learned potential PET-MAD choosing the steps, 7 runs (131 to 132 atoms): 65 to 215 s each on 16 vCPUs (AMD EPYC).", "r²SCAN+rVV10 single point, with a search for lower electronic states, 9 runs (131 to 134 atoms): 104 to 259 s each on 16 vCPUs (AMD EPYC, Intel Xeon, Intel Xeon 6975P-C).", "r²SCAN+rVV10 relaxation of a molecule in the DFT code, with the learned potential PET-MAD choosing the steps, 2 runs (2 to 3 atoms): 12 to 28 s each on 8 vCPUs (AMD EPYC, Intel Xeon).", "r²SCAN+rVV10 single point of a molecule in the DFT code, with a search for lower electronic states, 2 runs (2 to 3 atoms): 15 to 23 s each on 8 vCPUs (AMD EPYC, Intel Xeon).", "r²SCAN+rVV10 search for saddles and their ends in the DFT code, with the learned potential PET-MAD choosing the steps (134 atoms): 10,278 s on 16 vCPUs (AMD EPYC).", "search for the lowest product with the learned potential PET-MAD and D3(BJ) (134 atoms): 543 s on 16 vCPUs (AMD EPYC).", "first guesses at the step's saddles with the learned potential PET-MAD and D3(BJ) (134 atoms): 394 s on 16 vCPUs (Intel Xeon).", "relaxations with a learned potential, and not DFT (131 atoms): 33 s on one shared H100.", "checks of the proposed structures with the learned potential PET-MAD and D3(BJ) (134 atoms): 46 s on 8 vCPUs (Intel Xeon).", "relaxations with the learned potential PET-MAD and D3(BJ) (131 atoms): 47 s on 8 vCPUs (AMD EPYC).", "rev-vdW-DF2 single point, with a search for lower electronic states, 2 runs (131 to 132 atoms): 91 to 96 s each on 16 vCPUs (AMD EPYC).", "RPBE single point, with a search for lower electronic states, 2 runs (131 to 132 atoms): 90 to 110 s each on 16 vCPUs (AMD EPYC).", "HSE06-D3(BJ) single point, with a search for lower electronic states (131 atoms): 31 s on one H200.", "ωB97M-V single point, with a search for lower electronic states, 2 runs (131 to 132 atoms): 61 to 62 s each on one H200.", "rev-vdW-DF2 single point of a molecule in the DFT code, with a search for lower electronic states, 2 runs (2 to 3 atoms): 11 to 14 s each on 8 vCPUs (AMD EPYC).", "RPBE single point of a molecule in the DFT code, with a search for lower electronic states, 2 runs (2 to 3 atoms): 8 to 9 s each on 8 vCPUs (AMD EPYC).", "HSE06-D3(BJ) single point of a molecule in the DFT code, with a search for lower electronic states, 2 runs (2 to 3 atoms): 14 to 15 s each on 8 vCPUs (AMD EPYC).", "ωB97M-V single point of a molecule in the DFT code, with a search for lower electronic states, 2 runs (2 to 3 atoms): 41 to 48 s each on 8 vCPUs (AMD EPYC).", "HSE06-D3(BJ) single point, with a search for lower electronic states (132 atoms): 27 s on one H100.", "rev-vdW-DF2 single points on 2 structures in the DFT code, with a search for lower electronic states (134 atoms): 235 s on 16 vCPUs (AMD EPYC).", "RPBE single points on 2 structures in the DFT code, with a search for lower electronic states (134 atoms): 206 s on 16 vCPUs (AMD EPYC).", "HSE06-D3(BJ) single points on 2 structures in the DFT code, with a search for lower electronic states (134 atoms): 62 s on one H100.", "ωB97M-V single points on 2 structures in the DFT code, with a search for lower electronic states (134 atoms): 124 s on one H100.", "r²SCAN+rVV10 force constants by finite differences in the DFT code, 3 runs (131 to 134 atoms): 1,058 to 1,383 s each on 16 vCPUs (AMD EPYC).", "r²SCAN+rVV10 force constants by finite differences in the DFT code, 2 runs (2 to 3 atoms): 31 to 38 s each on 8 vCPUs (AMD EPYC)."]}